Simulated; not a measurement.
{"formula": "V2MoO8", "space_group": "Cm", "property": "piezoelectric response", "method": {"name": "r²SCAN+rVV10, from the Berry phases and stresses of strained cells, the Born charges and the vibrations at Γ, at 0 K, with the response to a field in r²SCAN", "program": "dft", "known_error": "In our tests of r²SCAN on three crystals like wurtzite, d₃₃ was 2 to 20% from the measured one, and a soft crystal's coefficients, or those whose electrons' and atoms' parts largely cancel, can be much further off."}, "notes": ["The remaining notes are on the crystal's structure and ground state.", "The gap in r²SCAN+rVV10 is typically 20 to 30% too narrow, by our tests."], "values": {"largest_longitudinal_e_C_per_m2": null, "largest_longitudinal_d_pC_per_N": null, "largest_shear_d_pC_per_N": null, "size_of_hydrostatic_d_pC_per_N": null, "largest_longitudinal_g_mV_m_per_N": null, "largest_thickness_coupling_k2_percent": null, "largest_shear_thickness_coupling_k2_percent": null, "largest_clamped_film_e31f_C_per_m2": null, "largest_harvesting_figure_GPa": null, "e_C_per_m2": null, "d_pC_per_N": null}, "structure": {"cell": {"a": 18.887, "b": 3.633, "c": 4.149, "beta": 89.89}, "sites": [["V", "2a", 0, 0, 0], ["V", "2a", 0.3788, 0, 0.7864], ["Mo", "2a", 0.1889, 0, 0.8064], ["O", "2a", 0.0019, 0, 0.3804], ["O", "2a", 0.0907, 0, 0.891], ["O", "2a", 0.1891, 0, 0.3983], ["O", "2a", 0.2881, 0, 0.8865], ["O", "2a", 0.3781, 0, 0.4059], ["O", "2a", 0.4812, 0, 0.9015], ["O", "2a", 0.6897, 0, 0.9081], ["O", "2a", 0.8983, 0, 0.8864]], "relaxed_in": "r²SCAN+rVV10", "starting_structure": "a calculated one from the Alexandria database"}, "ground_state": {"method": "r²SCAN+rVV10", "program": "dft", "energy_above_hull_meV_per_atom": 31, "magnetic_order": "none"}, "notes_on_the_results": {"notes": ["No reliable coefficients were found. A vibration at Γ is imaginary, at 117i cm⁻¹, so in r²SCAN+rVV10 the crystal would distort, unless zero-point motion or heat holds it. The response to a strain is given only at a minimum. That vibration's kinetic energy is 60% Mo and 33% O. Moving the atoms along the vibration at 117i cm⁻¹ would lower the space group to P1."]}, "run_times": {"this_property": ["r²SCAN+rVV10 finite-difference Γ-point phonons with their ground state (11 atoms, 100 k-points): 75 s on 16 vCPUs (AMD EPYC).", "r²SCAN DFPT permittivity and Born charges with their ground state (11 atoms, 100 k-points, further k-points of its own for the field's response): 14 s on 16 vCPUs (AMD EPYC).", "Together these used 24 vCPU-minutes."]}}